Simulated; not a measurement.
{"formula": "Sr6AgZn2", "space_group": "C2/m", "property": "a calculation that gave no result", "of": {"calculation": "the analysis of the shells"}, "method": {"name": "the analysis of the shells, for the crystal as relaxed in r²SCAN", "program": "dft"}, "notes": ["The remaining notes are on the crystal's structure and ground state.", "r²SCAN can give a metal moments that are too large, or that the real one lacks, and can choose the wrong order."], "structure": {"cell": {"a": 15.765, "b": 11.295, "c": 15.765, "beta": 91.44}, "sites": [["Sr", "4i", 0.0208, 0, 0.2943], ["Sr", "4i", 0.2075, 0, 0.4541], ["Sr", "4i", 0.2914, 0, 0.0268], ["Sr", "4i", 0.4509, 0, 0.208], ["Sr", "8j", 0.0873, 0.3298, 0.4111], ["Sr", "8j", 0.0881, 0.1682, 0.9138], ["Sr", "8j", 0.1564, 0.2708, 0.1608], ["Sr", "8j", 0.1586, 0.2349, 0.6563], ["Ag", "4i", 0.2067, 0, 0.7902], ["Ag", "4i", 0.2281, 0, 0.2322], ["Zn", "4g", 0, 0.394, 0], ["Zn", "4h", 0, 0.1066, 0.5], ["Zn", "4i", 0.0976, 0, 0.1018], ["Zn", "4i", 0.4153, 0, 0.4169]], "relaxed_in": "r²SCAN", "starting_structure": "a calculated one from the Alexandria database"}, "ground_state": {"method": "r²SCAN", "program": "dft", "energy_above_hull_meV_per_atom": 49, "magnetic_order": "ferrimagnetic"}, "notes_on_the_results": {"notes": ["The DFT code has no result, since this run didn't finish.", "The remaining notes are on the crystal's structure and ground state.", "The crystal's relaxation began in space group Immm with 18 atoms in the primitive cell, and didn't keep that symmetry."]}, "run_times": {"this_calculation": ["r²SCAN single point with density of states (36 atoms, 48 k-points, 245-point k-mesh for the density of states, spin-polarised): 36 min on 32 vCPUs (AMD EPYC).", "r²SCAN single point with density of states, with its SCF unconverged (36 atoms, 144 k-points, 245-point k-mesh for the density of states, spin-polarised): 2.7 h on 16 vCPUs (Intel Xeon).", "r²SCAN single point with density of states, out of memory (36 atoms, 144 k-points, 245-point k-mesh for the density of states, spin-polarised): 7 s on 32 vCPUs (Intel Xeon).", "r²SCAN single point with density of states, unfinished (36 atoms, 144 k-points, 245-point k-mesh for the density of states, spin-polarised): 5.0 h on 16 vCPUs (Intel Xeon).", "Together these used 142 vCPU-hours."]}}